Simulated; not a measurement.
{"material": "Pd₂As on 4H-SiC(000-1)", "family": "contacts to silicon carbide", "design": {"semiconductor": "4H-SiC", "face": "(000-1)", "contact": "Pd2As"}, "name": "Pd₂As on 4H-SiC(000-1)", "semiconductor": "4H-SiC", "semiconductor_face": "(000-1)", "contact": "Pd2As", "contact_structure": "relaxed from COD 9012381", "contact_space_group": "Cmc2_1", "spin": "none, so any magnetic order is left out", "terminating_element": null, "segregated_element": null, "method": "Periodic cells of alternating semiconductor and contact, each with two interfaces and its own orientation of the contact, which takes the strain. The learned potential PET-MAD chose each cell's endings and arrangement. Our DFT code then relaxed all but the semiconductor's middle in r²SCAN (PAW, 480 eV). A barrier joins r²SCAN's Fermi level to the bulk's HSE06 band edges through the electrostatic potential in that middle, with spin–orbit coupling in the valence edge. It is the named face's, and the interface energy is the mean of that face's and the opposite one's. The interface energy is against the bulk semiconductor and the strained contact, whose strain energy is the learned potential's, at the chemical potentials given, which are in the middle of any range that is left free, and against the pure element for any added atoms. That with no reservoir has each cell at the potentials that favour it least, of those that the two crystals allow. A relaxation has settled once its forces are under 0.12 eV/Å and the next step promises under 0.03 eV, or once they are under 0.35 eV/Å and two steps have gained under 0.03 eV.", "check_against_measurements": {"summary": "This method failed its comparison with measurements on such contacts. Against 8 published barriers of cleanly laid or reacted contacts on bare 6H-SiC, it was 0.39 eV off (root mean square), and 0.18 eV too high on average. Seven more, on oxygen-covered 3C-SiC, were 0.71 eV too low. Over all 15, the difference between two contacts was 0.51 eV off, which is worse than the 0.41 eV of predicting none, and had the right sign in only 12 of 23 pairs that differ by 0.2 eV or more. Most compounds, and interface energies, are unchecked. The calculated gaps are 0.11 to 0.14 eV under the measured ones in Hara's thesis (Kyoto University). So these values are this method's, and aren't known to be a real contact's.", "properties": {}}, "notes": ["with one cell, the barrier is that of the arrangement found, and another search could give a different one", "on this polar face the barrier is rough, as the potential's slope in the semiconductor's middle is followed in a straight line to the face", "arsenic's chemical potential is against its layers as r²SCAN relaxed them, which lie much further apart than in grey arsenic", "every interface is clean and at 0 K; the search lets the outer 3 to 4 Å of each crystal mix, which for a reactive metal can take up most or all of the contact, as that may be only 11 Å thick", "the search is short and can miss the lowest arrangement, and the barriers have no image lowering or band bending", "the k-mesh is shifted to leave out the zone's centre, so states at a band's very edge aren't sampled; a negative barrier means that the Fermi level lies in the band, and its size is rough", "VASP supplied the band edges' small steps from the k-mesh to the true extrema, and the spin–orbit shift", "the search could add or remove outer atoms, so the element that meets the contact needn't be the one that usually ends this face"], "electron_barrier_eV": 0.85, "hole_barrier_eV": 2.28, "hse06_band_gap_eV": 3.14, "interface_energy_J_per_m2": 1.09, "interface_energy_with_no_reservoir_J_per_m2": 1.73, "values_are": "means over the cells", "cells_without_a_result": 0, "barrier_standard_error_eV": 0.27, "barrier_standard_error_is": "from the 0.27 eV by which such a contact's cells usually scatter", "chemical_potentials_against_the_elements_eV": {"Si": -0.36, "C": -0.36, "Pd": -0.28, "As": -0.57}, "cells": [{"contact_face": "(010)", "contact_strains_percent": [4.8, -6.4], "area_angstrom2": 65.5, "formula": "C64As27Pd61Si73", "electron_barrier_eV": 0.85, "hole_barrier_eV": 2.28, "interface_energy_J_per_m2": 1.09, "rough_electron_barrier_at_the_opposite_face_eV": 1.59, "k_mesh": [4, 4, 1], "largest_force_eV_per_angstrom": 0.063, "relaxation_settled": true, "thickest_mixed_layer_angstrom": 0.7, "contact_atoms": 88, "contact_atoms_over_3.6_angstrom_from_the_semiconductors": 65, "structure_from_the_learned_potential": {"lattice_angstrom": [[6.152, 0.0, 0.0], [0.0, 10.655, 0.0], [2.684, -2.916, 43.797]], "species": ["As", "As", "As", "Pd", "Pd", "Pd", "Pd", "Pd", "Pd", "Pd", "Si", "As", "As", "Pd", "As", "Pd", "Pd", "Pd", "Pd", "Pd", "Si", "Si", "Si", "Si", "Si", "Si", "Si", "Si", "C", "C", "C", "C", "C", "C", "C", "C", "Si", "Si", "Si", "Si", "Si", "Si", "Si", "Si", "C", "C", "C", "C", "C", "C", "C", "C", "Si", "Si", "Si", "Si", "Si", "Si", "Si", "Si", "C", "C", "C", "C", "C", "C", "C", "C", "Si", "Si", "Si", "Si", "Si", "Si", "Si", "Si", "C", "C", "C", "C", "C", "C", "C", "C", "Si", "Si", "Si", "Si", "Si", "Si", "Si", "Si", "C", "C", "C", "C", "C", "C", "C", "C", "Si", "Si", "Si", "Si", "Si", "Si", "Si", "Si", "C", "C", "C", "C", "C", "C", "C", "C", "Si", "Si", "Si", "Si", "Si", "Si", "Si", "Si", "C", "C", "C", "C", "C", "C", "C", "C", "Si", "Si", "Si", "Si", "Si", "Si", "Si", "Si", "C", "C", "C", "C", "C", "C", "C", "C", "Si", "Si", "Si", "Si", "Si", "Si", "Si", "Si", "Pd", "Pd", "Pd", "Pd", "Pd", "Pd", "Pd", "Pd", "Pd", "As", "As", "As", "Pd", "Pd", "Pd", "Pd", "Pd", "Pd", "As", "As", "As", "Pd", "Pd", "Pd", "Pd", "Pd", "Pd", "Pd", "Pd", "Pd", "As", "As", "As", "As", "As", "As", "Pd", "Pd", "Pd", "Pd", "Pd", "Pd", "Pd", "Pd", "Pd", "As", "As", "As", "Pd", "Pd", "Pd", "Pd", "Pd", "Pd", "As", "As", "As", "Pd", "Pd", "Pd", "Pd", "Pd", "Pd", "Pd", "Pd", "Pd", "As", "As", "As"], "cartesian_positions_angstrom": [[1.757, 4.677, -15.563], [2.364, 1.09, -16.198], [1.628, 8.05, -16.106], [4.392, 10.46, -15.521], [3.265, 6.56, -15.228], [5.528, 5.02, -14.793], [1.114, 10.122, -15.025], [3.538, 3.014, -15.152], [6.275, 2.164, -15.142], [5.62, 7.877, -14.732], [4.565, 1.248, -13.553], [1.226, 0.99, -13.076], [4.131, 7.877, -12.735], [1.558, 7.852, -12.791], [0.509, 5.541, -12.655], [3.096, 10.195, -12.822], [3.162, 5.519, -12.718], [1.659, 3.273, -12.731], [5.795, 9.933, -12.65], [4.832, 3.344, -12.658], [1.546, 7.98, -10.43], [3.073, 10.638, -10.458], [6.122, 10.642, -10.418], [4.615, 2.709, -10.421], [3.09, 5.32, -10.404], [1.542, 2.719, -10.422], [4.599, 7.972, -10.35], [0.014, 5.342, -10.316], [1.525, 0.9, -9.847], [4.597, 0.908, -9.824], [6.15, 8.863, -9.776], [3.069, 8.879, -9.759], [4.621, 6.212, -9.738], [1.56, 6.225, -9.734], [0.007, 3.563, -9.735], [3.078, 3.559, -9.74], [1.535, 0.891, -7.916], [4.606, 0.891, -7.905], [0.001, 8.877, -7.868], [3.072, 8.881, -7.868], [4.615, 6.214, -7.842], [1.546, 6.218, -7.848], [3.075, 3.553, -7.86], [0.003, 3.553, -7.85], [4.612, 9.772, -7.269], [1.534, 9.775, -7.268], [6.148, 1.77, -7.273], [3.07, 1.771, -7.27], [0.004, 7.106, -7.24], [3.079, 7.108, -7.236], [4.613, 4.437, -7.237], [1.541, 4.44, -7.235], [3.078, 7.107, -5.343], [4.614, 9.771, -5.361], [3.073, 1.774, -5.362], [4.614, 4.438, -5.344], [0.002, 7.107, -5.346], [1.537, 9.772, -5.359], [-0.001, 1.774, -5.362], [1.54, 4.439, -5.344], [4.617, 6.216, -4.718], [0.0, 8.884, -4.724], [4.612, 0.89, -4.727], [0.001, 3.55, -4.722], [1.539, 6.216, -4.718], [3.076, 8.885, -4.724], [1.537, 0.89, -4.725], [3.076, 3.549, -4.722], [4.614, 6.215, -2.832], [0.0, 8.879, -2.832], [4.614, 0.888, -2.832], [0.0, 3.552, -2.832], [1.538, 6.215, -2.832], [3.076, 8.879, -2.832], [1.538, 0.888, -2.832], [3.076, 3.552, -2.832], [6.152, 5.327, -2.209], [1.538, 7.991, -2.209], [0.0, 0.0, -2.209], [1.538, 2.664, -2.209], [3.076, 5.327, -2.209], [4.614, 7.991, -2.209], [3.076, 10.655, -2.209], [4.614, 2.664, -2.209], [6.152, 5.327, -0.315], [1.538, 7.991, -0.315], [0.0, 0.0, -0.315], [1.538, 2.664, -0.315], [3.076, 5.327, -0.315], [4.614, 7.991, -0.315], [3.076, 10.655, -0.315], [4.614, 2.664, -0.315], [4.614, 6.215, 0.315], [0.0, 8.879, 0.315], [4.614, 0.888, 0.315], [0.0, 3.552, 0.315], [1.538, 6.215, 0.315], [3.076, 8.879, 0.315], [1.538, 0.888, 0.315], [3.076, 3.552, 0.315], [4.614, 6.215, 2.203], [0.0, 8.879, 2.203], [4.614, 0.888, 2.203], [0.0, 3.552, 2.203], [1.538, 6.215, 2.203], [3.076, 8.879, 2.203], [1.538, 0.888, 2.203], [3.076, 3.552, 2.203], [3.076, 7.103, 2.826], [4.614, 9.767, 2.826], [3.076, 1.776, 2.826], [4.614, 4.44, 2.826], [0.0, 7.103, 2.826], [1.538, 9.767, 2.826], [0.0, 1.776, 2.826], [1.538, 4.44, 2.826], [3.079, 7.106, 4.715], [4.614, 9.771, 4.722], [3.078, 1.775, 4.716], [4.61, 4.442, 4.723], [-0.001, 7.106, 4.714], [1.542, 9.763, 4.715], [-0.002, 1.778, 4.714], [1.535, 4.436, 4.71], [4.614, 6.221, 5.372], [-0.001, 8.881, 5.361], [4.616, 0.892, 5.374], [-0.003, 3.552, 5.362], [1.539, 6.212, 5.324], [3.082, 8.878, 5.371], [1.536, 0.886, 5.332], [3.071, 3.55, 5.362], [1.528, 0.883, 7.2], [1.532, 6.207, 7.185], [3.065, 3.55, 7.243], [6.151, 3.558, 7.244], [3.078, 8.875, 7.257], [0.007, 8.882, 7.247], [4.616, 0.882, 7.264], [4.616, 6.216, 7.264], [3.062, 0.003, 7.853], [1.529, 2.653, 7.858], [3.065, 5.327, 7.849], [1.539, 7.971, 7.833], [0.006, -0.001, 7.878], [0.006, 5.328, 7.864], [4.61, 2.669, 7.889], [4.627, 7.997, 7.918], [1.495, 2.34, 9.714], [2.834, 0.119, 9.714], [1.499, 7.597, 9.674], [2.847, 5.439, 9.715], [4.614, 2.822, 9.744], [0.231, 5.466, 9.751], [0.217, 0.096, 9.774], [4.678, 8.129, 9.797], [4.569, 9.994, 11.132], [4.614, 4.664, 11.088], [1.574, 9.39, 11.144], [1.57, 4.184, 11.233], [5.991, 1.911, 11.324], [3.233, 7.145, 11.287], [3.18, 1.896, 11.284], [6.035, 7.194, 11.466], [0.258, -0.0, 13.228], [2.745, -0.021, 13.134], [2.131, 3.306, 13.516], [1.796, 7.478, 13.421], [4.136, 8.548, 13.622], [4.266, 1.899, 13.812], [3.582, 5.487, 13.586], [0.823, 1.911, 15.171], [0.912, 5.453, 14.671], [0.582, 8.77, 15.206], [5.223, 0.04, 15.379], [5.25, 3.831, 14.945], [5.138, 6.881, 15.348], [2.79, -0.146, 15.632], [2.969, 3.818, 15.846], [2.782, 7.244, 15.813], [4.521, 1.825, 17.086], [4.416, 5.613, 17.413], [4.605, 8.935, 17.231], [0.568, 0.119, 17.438], [0.403, 3.884, 17.094], [0.565, 7.108, 17.507], [2.105, 2.019, 17.58], [2.121, 5.33, 18.092], [2.187, 8.943, 17.71], [5.169, -0.214, 19.474], [5.198, 3.251, 19.153], [5.255, 6.791, 19.534], [3.456, 1.593, 19.739], [3.719, 4.916, 20.086], [3.518, 8.574, 19.831], [1.413, -0.246, 20.123], [1.395, 3.521, 19.752], [1.512, 6.632, 20.19], [-0.284, 1.794, 21.171], [-0.235, 5.0, 21.663], [-0.292, 8.493, 21.289], [2.037, 1.68, 21.835], [2.124, 4.869, 22.062], [2.081, 8.713, 21.909], [3.877, -0.079, 22.077], [3.925, 3.172, 22.571], [3.721, 6.817, 22.279], [0.503, 3.272, 23.852], [0.894, 6.935, 23.538], [0.559, -0.113, 23.154], [5.076, 1.425, 24.163], [5.085, 5.224, 23.988], [5.009, 8.643, 23.579], [2.602, 1.398, 24.37], [2.687, 4.985, 24.527], [2.78, 9.075, 24.389], [4.259, 3.187, 25.969], [4.329, 6.991, 25.91], [4.367, 0.153, 26.27], [0.495, 1.835, 26.355], [0.318, 5.185, 26.168], [0.261, 8.911, 25.549], [2.027, 3.609, 26.914], [1.903, 7.068, 25.908], [1.912, -0.096, 26.378]]}, "structure_relaxed_in_r2scan": {"lattice_angstrom": [[6.152, 0.0, 0.0], [0.0, 10.655, 0.0], [2.679, -2.921, 43.749]], "species": ["As", "As", "As", "Pd", "Pd", "Pd", "Pd", "Pd", "Pd", "Pd", "Si", "As", "As", "Pd", "As", "Pd", "Pd", "Pd", "Pd", "Pd", "Si", "Si", "Si", "Si", "Si", "Si", "Si", "Si", "C", "C", "C", "C", "C", "C", "C", "C", "Si", "Si", "Si", "Si", "Si", "Si", "Si", "Si", "C", "C", "C", "C", "C", "C", "C", "C", "Si", "Si", "Si", "Si", "Si", "Si", "Si", "Si", "C", "C", "C", "C", "C", "C", "C", "C", "Si", "Si", "Si", "Si", "Si", "Si", "Si", "Si", "C", "C", "C", "C", "C", "C", "C", "C", "Si", "Si", "Si", "Si", "Si", "Si", "Si", "Si", "C", "C", "C", "C", "C", "C", "C", "C", "Si", "Si", "Si", "Si", "Si", "Si", "Si", "Si", "C", "C", "C", "C", "C", "C", "C", "C", "Si", "Si", "Si", "Si", "Si", "Si", "Si", "Si", "C", "C", "C", "C", "C", "C", "C", "C", "Si", "Si", "Si", "Si", "Si", "Si", "Si", "Si", "C", "C", "C", "C", "C", "C", "C", "C", "Si", "Si", "Si", "Si", "Si", "Si", "Si", "Si", "Pd", "Pd", "Pd", "Pd", "Pd", "Pd", "Pd", "Pd", "Pd", "As", "As", "As", "Pd", "Pd", "Pd", "Pd", "Pd", "Pd", "As", "As", "As", "Pd", "Pd", "Pd", "Pd", "Pd", "Pd", "Pd", "Pd", "Pd", "As", "As", "As", "As", "As", "As", "Pd", "Pd", "Pd", "Pd", "Pd", "Pd", "Pd", "Pd", "Pd", "As", "As", "As", "Pd", "Pd", "Pd", "Pd", "Pd", "Pd", "As", "As", "As", "Pd", "Pd", "Pd", "Pd", "Pd", "Pd", "Pd", "Pd", "Pd", "As", "As", "As"], "cartesian_positions_angstrom": [[1.789, 4.528, -15.573], [2.263, 1.097, -16.164], [1.567, 8.021, -15.968], [4.378, 10.629, -15.416], [3.228, 6.481, -15.315], [5.489, 5.047, -14.779], [1.038, 10.123, -15.005], [3.62, 2.89, -15.197], [6.372, 2.224, -15.134], [5.528, 7.864, -14.666], [4.402, 1.279, -13.367], [1.132, 1.055, -13.011], [4.069, 7.9, -12.669], [1.531, 7.816, -12.828], [0.464, 5.539, -12.635], [2.974, 10.188, -12.789], [3.2, 5.522, -12.748], [1.698, 3.328, -12.739], [5.707, 9.969, -12.663], [4.877, 3.363, -12.658], [1.538, 7.978, -10.452], [3.063, 10.634, -10.441], [6.108, 10.648, -10.417], [4.61, 2.696, -10.434], [3.093, 5.31, -10.419], [1.538, 2.717, -10.424], [4.592, 7.971, -10.344], [0.013, 5.344, -10.322], [1.518, 0.9, -9.83], [4.589, 0.906, -9.8], [6.149, 8.865, -9.783], [3.06, 8.874, -9.75], [4.616, 6.207, -9.736], [1.563, 6.219, -9.743], [0.003, 3.564, -9.741], [3.078, 3.551, -9.74], [1.53, 0.894, -7.91], [4.602, 0.897, -7.9], [-0.0, 8.876, -7.879], [3.068, 8.88, -7.871], [4.612, 6.211, -7.853], [1.55, 6.22, -7.863], [3.074, 3.552, -7.864], [0.001, 3.556, -7.861], [4.612, 9.775, -7.26], [1.531, 9.776, -7.258], [6.146, 1.776, -7.259], [3.066, 1.774, -7.255], [0.003, 7.105, -7.241], [3.08, 7.11, -7.23], [4.612, 4.439, -7.23], [1.54, 4.445, -7.232], [3.076, 7.107, -5.346], [4.613, 9.772, -5.361], [3.071, 1.773, -5.36], [4.612, 4.439, -5.345], [0.001, 7.106, -5.35], [1.534, 9.773, -5.36], [-0.002, 1.774, -5.361], [1.538, 4.441, -5.347], [4.614, 6.216, -4.714], [-0.002, 8.882, -4.721], [4.611, 0.889, -4.722], [-0.001, 3.549, -4.717], [1.537, 6.217, -4.714], [3.074, 8.884, -4.721], [1.534, 0.888, -4.72], [3.074, 3.548, -4.716], [4.614, 6.215, -2.832], [0.0, 8.879, -2.832], [4.614, 0.888, -2.832], [0.0, 3.552, -2.832], [1.538, 6.215, -2.832], [3.076, 8.879, -2.832], [1.538, 0.888, -2.832], [3.076, 3.552, -2.832], [6.152, 5.327, -2.209], [1.538, 7.991, -2.209], [0.0, 0.0, -2.209], [1.538, 2.664, -2.209], [3.076, 5.327, -2.209], [4.614, 7.991, -2.209], [3.076, 10.655, -2.209], [4.614, 2.664, -2.209], [6.152, 5.327, -0.315], [1.538, 7.991, -0.315], [0.0, 0.0, -0.315], [1.538, 2.664, -0.315], [3.076, 5.327, -0.315], [4.614, 7.991, -0.315], [3.076, 10.655, -0.315], [4.614, 2.664, -0.315], [4.614, 6.215, 0.315], [0.0, 8.879, 0.315], [4.614, 0.888, 0.315], [0.0, 3.552, 0.315], [1.538, 6.215, 0.315], [3.076, 8.879, 0.315], [1.538, 0.888, 0.315], [3.076, 3.552, 0.315], [4.614, 6.215, 2.203], [0.0, 8.879, 2.203], [4.614, 0.888, 2.203], [0.0, 3.552, 2.203], [1.538, 6.215, 2.203], [3.076, 8.879, 2.203], [1.538, 0.888, 2.203], [3.076, 3.552, 2.203], [3.076, 7.103, 2.826], [4.614, 9.767, 2.826], [3.076, 1.776, 2.826], [4.614, 4.44, 2.826], [0.0, 7.103, 2.826], [1.538, 9.767, 2.826], [0.0, 1.776, 2.826], [1.538, 4.44, 2.826], [3.083, 7.108, 4.717], [4.618, 9.774, 4.723], [3.082, 1.78, 4.718], [4.616, 4.447, 4.727], [0.001, 7.108, 4.717], [1.544, 9.767, 4.718], [-0.0, 1.782, 4.717], [1.54, 4.437, 4.715], [4.619, 6.225, 5.373], [0.003, 8.883, 5.357], [4.618, 0.897, 5.366], [0.001, 3.555, 5.364], [1.542, 6.214, 5.323], [3.086, 8.88, 5.362], [1.54, 0.891, 5.33], [3.079, 3.553, 5.362], [1.536, 0.89, 7.2], [1.542, 6.211, 7.188], [3.074, 3.556, 7.254], [6.157, 3.562, 7.255], [3.086, 8.882, 7.253], [0.012, 8.888, 7.247], [4.622, 0.889, 7.262], [4.624, 6.218, 7.274], [3.071, 0.008, 7.843], [1.536, 2.656, 7.859], [3.068, 5.332, 7.859], [1.547, 7.974, 7.827], [0.013, 0.005, 7.866], [0.02, 5.335, 7.868], [4.617, 2.672, 7.906], [4.632, 8.004, 7.918], [1.505, 2.338, 9.713], [2.864, 0.135, 9.697], [1.526, 7.654, 9.669], [2.875, 5.422, 9.729], [4.623, 2.83, 9.776], [0.256, 5.467, 9.752], [0.208, 0.106, 9.755], [4.688, 8.124, 9.802], [4.586, 10.001, 11.144], [4.658, 4.7, 11.099], [1.594, 9.46, 11.124], [1.573, 4.188, 11.255], [6.025, 1.879, 11.338], [3.202, 7.167, 11.275], [3.16, 1.882, 11.301], [6.101, 7.198, 11.431], [0.331, -0.034, 13.287], [2.821, -0.15, 13.13], [2.066, 3.156, 13.485], [1.78, 7.172, 13.465], [4.127, 8.355, 13.649], [4.235, 1.811, 13.861], [3.398, 5.323, 13.562], [0.796, 1.836, 15.179], [0.167, 5.217, 13.557], [0.601, 8.576, 15.136], [5.224, -0.1, 15.382], [5.284, 3.704, 15.293], [5.17, 6.652, 15.314], [2.787, -0.273, 15.591], [2.898, 3.624, 15.801], [2.806, 6.953, 15.845], [4.569, 1.661, 17.132], [4.53, 5.262, 17.345], [4.599, 8.851, 17.217], [0.603, -0.06, 17.393], [0.544, 3.514, 17.385], [0.514, 7.014, 17.466], [2.195, 1.746, 17.668], [2.15, 5.262, 17.928], [2.192, 8.769, 17.641], [5.2, -0.227, 19.395], [5.225, 3.362, 19.412], [5.204, 6.885, 19.501], [3.592, 1.588, 19.802], [3.608, 5.102, 19.993], [3.503, 8.658, 19.81], [1.415, -0.101, 20.104], [1.449, 3.402, 20.072], [1.427, 6.782, 20.15], [-0.341, 1.767, 21.508], [-0.331, 5.054, 21.617], [-0.325, 8.652, 21.365], [2.009, 1.598, 21.896], [2.022, 5.107, 22.026], [2.032, 8.758, 21.855], [3.813, -0.115, 22.174], [3.697, 3.32, 22.342], [3.732, 6.929, 22.269], [0.612, 3.373, 23.8], [0.725, 6.921, 23.626], [0.559, -0.085, 23.51], [5.044, 1.653, 24.013], [5.066, 5.166, 23.982], [5.055, 8.689, 23.705], [2.654, 1.512, 24.354], [2.715, 5.08, 24.466], [2.76, 8.906, 24.311], [4.232, 3.266, 25.964], [4.321, 7.0, 25.874], [4.381, 0.078, 26.051], [0.446, 1.784, 26.207], [0.307, 5.2, 26.124], [0.337, 8.846, 25.713], [1.95, 3.583, 26.892], [1.915, 7.032, 26.003], [1.953, -0.073, 26.304]]}}], "notes_on_the_results": {"notes": ["the search could add or remove atoms at the chemical potentials given, as if from a reservoir, and the interface energy includes what that gained; had the two crystals been their only source, with pure elements left over, the same cells would give 1.73 J/m², or less if those elements reacted in turn"]}, "run_times": ["structure search with the learned potential PET-MAD (225 atoms): 1,059 s on 16 vCPUs (AMD EPYC).", "r²SCAN relaxation in our DFT code (225 atoms): 1,773 s on 16 vCPUs (Intel Xeon).", "r²SCAN single point in our DFT code (225 atoms): 7,022 s on 16 vCPUs (Intel Xeon)."]}